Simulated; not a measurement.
{"material": "amorphous Sn₇₂W₁₈Si₁₀ oxide", "nominal_atomic_percent": {"O": 68.55, "Si": 3.14, "Sn": 22.64, "W": 5.66}, "how_its_cells_were_made": "The learned potential PET-MAD-S 1.6 cooled 6 melts of about 102 atoms (starting temperature 3300 to 3700 K) at 73 to 82 K/ps, with its pressure corrected to DFT's, to 45% of their starting temperature, and then to 300 K in a few ps. VASP, in r²SCAN+rVV10 without spin, then relaxed each glass's atoms and volume at 0 K. Springs kept the hot anions from pairing. So fast a quench leaves more disorder than a real glass has, and the composition may really crystallise or unmix.", "cell": "Number 2 of 6. One cell's values scatter about the glass's.", "atoms_in_the_cell": {"O": 70, "Si": 3, "Sn": 23, "W": 6}, "structure": {"method": "A learned potential's quench, last relaxed in r²SCAN+rVV10 by our DFT code.", "cubic_cell_side_angstrom": 11.083, "positions_angstrom": {"O": [[7.44, 1.14, 1.53], [8.2, 7.45, 10.77], [10.99, 0.95, 7.29], [9.05, 5.91, 1.88], [3.45, 5.2, 1.49], [2.53, 5.33, 6.1], [3.75, 2.98, 6.21], [9.16, 2.73, 6.34], [5.76, 10.92, 6.83], [3.44, 7.8, 10.81], [6.49, 3.02, 4.91], [4.11, 0.37, 0.38], [4.53, 1.16, 8.67], [2.02, 7.0, 8.24], [1.61, 9.79, 0.39], [2.82, 2.95, 0.39], [4.6, 5.41, 4.36], [8.06, 5.24, 5.5], [3.56, 10.67, 5.46], [5.85, 4.54, 7.01], [10.72, 6.27, 6.78], [10.8, 4.1, 4.68], [1.75, 5.48, 3.46], [4.4, 7.52, 7.02], [5.72, 7.16, 9.61], [10.18, 5.95, 9.52], [0.43, 1.22, 10.4], [0.1, 3.12, 2.46], [1.74, 10.13, 3.58], [5.46, 9.65, 3.49], [9.23, 0.53, 9.24], [6.07, 9.3, 0.51], [0.83, 7.46, 10.67], [1.49, 0.85, 1.85], [4.12, 9.62, 8.94], [10.43, 8.25, 1.51], [6.92, 0.85, 10.06], [3.37, 8.03, 4.56], [3.31, 4.12, 8.42], [5.04, 7.42, 2.33], [9.13, 2.64, 0.04], [5.56, 3.21, 2.42], [8.6, 10.74, 6.58], [1.07, 3.45, 7.06], [9.33, 8.07, 7.95], [8.35, 4.63, 8.11], [6.3, 5.45, 0.87], [8.62, 3.5, 2.97], [6.37, 7.46, 4.72], [2.81, 3.02, 3.3], [4.58, 1.29, 3.86], [2.06, 0.45, 8.85], [6.86, 2.31, 7.63], [7.42, 8.08, 2.42], [0.01, 10.05, 5.62], [6.92, 9.72, 8.91], [0.15, 5.16, 1.3], [0.86, 7.79, 4.98], [1.57, 1.36, 5.22], [2.19, 9.38, 6.93], [7.43, 0.44, 4.26], [9.78, 10.99, 0.75], [8.9, 8.49, 4.94], [5.62, 3.4, 10.12], [10.14, 6.23, 3.98], [9.85, 9.93, 3.21], [7.12, 7.04, 7.15], [10.0, 1.13, 4.5], [2.11, 7.78, 1.97], [0.14, 9.55, 8.86]], "Si": [[2.04, 8.18, 0.42], [6.06, 8.19, 3.34], [2.6, 3.97, 6.97]], "Sn": [[2.35, 1.01, 10.98], [7.14, 2.14, 3.21], [10.12, 6.6, 0.26], [0.81, 5.76, 5.23], [8.9, 6.96, 6.25], [3.8, 7.6, 8.86], [2.54, 1.0, 3.6], [0.15, 7.34, 8.59], [5.38, 10.53, 10.28], [4.56, 3.39, 4.34], [5.58, 10.96, 4.89], [0.01, 2.38, 5.78], [0.25, 10.21, 1.82], [6.27, 7.35, 0.55], [1.82, 4.01, 1.81], [3.56, 10.91, 7.51], [7.54, 7.84, 8.92], [5.01, 3.07, 8.29], [7.41, 0.37, 8.02], [5.49, 6.29, 6.04], [4.94, 4.06, 0.7], [3.35, 6.6, 3.01], [9.27, 7.83, 3.05]], "W": [[7.79, 3.84, 6.71], [0.07, 0.23, 8.88], [8.53, 1.06, 0.08], [10.06, 4.53, 2.86], [2.05, 9.1, 5.16], [9.55, 10.56, 5.03]]}}, "density": {"method": "The volume that VASP's r²SCAN+rVV10 gave after the learned potential's quench.", "known_error": "It was 4% from the measured density (root mean square) in 45 oxide glasses and dense films.", "g_per_cm3": 6.14}, "thermal_conductivity": {"method": "Calculated by the harmonic theory of Allen and Feldman, in r²SCAN+rVV10 without spin, by our plane-wave PAW DFT code. That relaxed the cell's atoms again at its volume, to 0.003 eV/Å, and found its force constants by perturbation theory, at 500 eV and Γ. They were interpolated to 4×4×4 wavevectors, with the long-ranged forces of the Born charges. A mode's diffusivity sums its couplings to the others by the heat flux, and we gave that sum's delta function a Gaussian's standard deviation of 1.1 meV, which is four spacings of the lower half of the modes. The modes have Bose–Einstein statistics, and the structure is frozen at every temperature. Anharmonicity, the long free paths of sound waves, any electrons' heat and a film's interfaces are left out.", "known_error": "It usually reads low, and it failed its check on films. For about 55 bulk oxide glasses at room temperature, it gave a median 0.8 of the measured value, and 0.65 to 1.1 for eight in ten. About a quarter of those were measured as diffusivities, which we multiplied by our own heat capacities. For 19 oxide and nitride films the median was 0.8 too, but that range was 0.5 to 1.6, and it predicted the changes between one laboratory's films no better than assuming none. In–Zn and In–Ga–Zn oxides read 0.45 to 0.75, and no oxide of Hf or Zr could be checked. Other temperatures are nearly unchecked, and the cold values can be much lower still, as Si₃N₄'s was at 100 K.", "at_300_k_w_per_m_k": 0.675, "along_x_y_and_z_at_300_k_w_per_m_k": [0.748, 0.627, 0.651], "by_temperature_w_per_m_k": {"100 K": 0.392, "150 K": 0.508, "200 K": 0.585, "250 K": 0.638, "300 K": 0.675, "400 K": 0.722, "500 K": 0.749, "600 K": 0.765}}, "dielectric_response": {"method": "Perturbation theory in r²SCAN+rVV10 by our DFT code, on a shifted 2×2×2 mesh, with the ions' part from the harmonic modes at Γ. One soft mode can dominate that part in a cell.", "known_error": "These weren't themselves checked against measurements. In 356 oxide cells both constants were a median 2% above those of a method in VASP, whose static constant erred by about 25% against measured oxides. That one was 1.6 to 1.8 times too high for five of nine films with much La or Zr, and only 0.4 to 0.6 of the four highest measured constants, those of Nb₂O₅, SrTa₂O₆, LaLuO₃ and a bismuth borate.", "electronic_dielectric_constant": 3.97, "static_dielectric_constant": 13.8, "mean_born_charges_e": {"O": -2.0, "Si": 3.3, "Sn": 4.23, "W": 5.48}}, "run_times": ["r²SCAN+rVV10 relaxation, perturbation theory with a field and Allen–Feldman sums in our DFT code (102 atoms): 654 s on 16 vCPUs (AMD EPYC)."]}